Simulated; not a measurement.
{"formula": "NaAg2SbCl6", "space_group": "R3", "property": "relaxed structure and formation energy", "method": {"name": "r²SCAN+rVV10", "program": "dft"}, "notes": ["The values with spin–orbit coupling rest on a further run, with no atom moved. All the others leave it out.", "The hull is built from a list of measured and predicted phases of these elements, in the same method. Most of those were relaxed by a learned potential and then loosely by DFT, which in a few left the potential's cell as it was.", "In our tests the cohesive energies of 22 transition metals missed by 0.4 eV per atom on average, and a compound carries its elements' errors in proportion.", "A label such as Ag1 counts that element's sites, in the structure's order.", "The formation energy is relative to bcc Na, fcc Ag, rhombohedral Sb and Cl₂ molecules.", "Our list of phases has no other structure of this formula, so none was compared.", "r²SCAN+rVV10 puts Cu's and Ag's filled d levels too high, so such a compound's gap is typically 1 to 2 eV too narrow, and can close.", "With spin–orbit coupling a gap in r²SCAN+rVV10 is usually too narrow, so it needn't be nearer the real one than the gap without."], "structure": {"cell": {"a": 6.924, "c": 18.053}, "sites": [["Na", "3a", 0, 0, 0], ["Ag", "3a", 0, 0, 0.2024], ["Ag", "3a", 0, 0, 0.7178], ["Sb", "3a", 0, 0, 0.5088], ["Cl", "9b", 0.0109, 0.6953, 0.0993], ["Cl", "9b", 0.0376, 0.3667, 0.265]], "relaxed_in": "r²SCAN+rVV10", "before_relaxation": {"source": "a calculated one from the Alexandria database", "space_group": "R3", "cell": {"a": 7.022, "c": 18.701}, "sites": [["Na", "3a", 0, 0, 0], ["Ag", "3a", 0, 0, 0.1981], ["Ag", "3a", 0, 0, 0.7164], ["Sb", "3a", 0, 0, 0.5095], ["Cl", "9b", 0.0114, 0.6911, 0.1001], ["Cl", "9b", 0.0425, 0.3668, 0.2631]]}}, "values": {"formation_energy_eV_per_atom": -1.101, "energy_above_hull_meV_per_atom": 37, "cohesive_energy_eV_per_atom": 2.91, "band_gap_eV": 3.26, "gap_is_direct": false, "least_direct_gap_eV": 3.32, "density_g_per_cm3": 3.81, "volume_Å3_per_atom": 24.99, "magnetic_order": "none", "formation_energy_with_spin_orbit_eV_per_atom": -1.095, "band_gap_with_spin_orbit_eV": 3.06, "least_direct_gap_with_spin_orbit_eV": 3.09, "dimensions_of_bonding": 3, "is_polar": true, "nearest_neighbours_Å": {"Ag–Cl": 2.6, "Sb–Cl": 2.62, "Na–Cl": 2.75}, "neighbours": {"Na": "6 Cl (3 at 2.75 and 3 at 2.80 Å) [NaCl₆ octahedron, angles 83 to 101°]", "Ag1": "6 Cl (3 at 2.67 and 3 at 2.84 Å) [AgCl₆ octahedron, angles 82 to 103°]", "Ag2": "6 Cl (3 at 2.60 and 3 at 2.98 Å) [AgCl₆ octahedron, uneven bonds, angles 74 to 109°]", "Sb": "6 Cl (3 at 2.62 and 3 at 2.71 Å) [SbCl₆ octahedron, angles 86 to 97°]", "Cl1": "2 Ag at 2.60 and 2.84 Å, 1 Sb at 2.71 Å and 1 Na at 2.80 Å", "Cl2": "1 Sb at 2.62 Å, 2 Ag at 2.67 and 2.98 Å and 1 Na at 2.75 Å"}, "shortest_distances_of_other_pairs_Å": {"Na–Ag": 3.65, "Ag–Sb": 3.77}, "lowest_mixture_of_other_formulas": [{"formula": "AgCl", "space_group": "Fm-3m", "share_of_atoms": 0.4, "formation_energy_eV_per_atom": -0.673, "structure_is_from": "the Materials Project"}, {"formula": "SbCl3", "space_group": "Pnma", "share_of_atoms": 0.4, "formation_energy_eV_per_atom": -1.099, "structure_is_from": "the Materials Project"}, {"formula": "NaCl", "space_group": "Fm-3m", "share_of_atoms": 0.2, "formation_energy_eV_per_atom": -2.147, "structure_is_from": "the Materials Project"}], "energy_above_that_mixture_meV_per_atom": 37}, "notes_on_the_results": {"notes": ["DFT reaches this structure both by itself and after a learned potential has taken the relaxation's first steps. No distortion of lower symmetry was looked for, except any that an order of spins or orbitals brings, so the crystal may be unstable against one.", "Through its 6 Cl, Na shares a face with 1 Ag, edges with 3 Ag, and corners with 3 Ag and 6 Sb. Through its 6 Cl, Ag1 shares a face with 1 Na, edges with 3 Sb, and corners with 3 Na and 6 Ag (Ag–Cl–Ag 126 to 132°). Through its 6 Cl, Ag2 shares a face with 1 Sb, edges with 3 Na, and corners with 6 Ag (Ag–Cl–Ag 126 to 132°) and 3 Sb. Through its 6 Cl, Sb shares a face with 1 Ag, edges with 3 Ag, and corners with 6 Na and 3 Ag.", "No moments survive from a start with parallel spins.", "The band gap is indirect, from the zone-boundary point k = (0, 0.5, 1) to a point near k = (0, 0, 0.98). The least direct gap lies at a point near k = (0, 0, 0.33). Here k is in the reciprocal axes of the conventional cell."], "on_the_method": {"known_error": "On compounds with a large volume per atom in our tests, it missed measured formation enthalpies by 0.06 eV per atom and volumes by 1.7% on average. Its competing phases and elements may have used any of our builds. Put on one zero, their energies agreed within 0.13 meV per atom in nine of ten, but about one magnetic run in fifty ended in another state."}}, "run_times": {"relaxation_and_ground_state": ["The learned potential PET-MAD, first guess at the structure, which DFT may not use (10 atoms): 11 s on 4 vCPUs (AMD EPYC).", "r²SCAN+rVV10 single point, 4 runs (10 atoms): from 13 s (3×3×3 k-mesh) to 33 s (196 k-points) on 4 vCPUs (Intel Xeon), summing to 96 s.", "r²SCAN+rVV10 relaxation (10 atoms, 50 k-points, 9 steps): 13 s on 16 vCPUs (Intel Xeon).", "r²SCAN+rVV10 relaxation (10 atoms, 3×3×3 k-mesh, 7 steps): 26 s on 4 vCPUs (Intel Xeon).", "r²SCAN+rVV10 single point with band energies, 2 runs (10 atoms, 50 k-points): 23 s (bands at 32 k-points) and 28 s (bands at 42 k-points) on 4 vCPUs (Intel Xeon).", "r²SCAN+rVV10+SOC single point with band energies, 2 runs (10 atoms, 3×3×3 k-mesh): 5 s (bands at 12 k-points) and 6 s (with a search for the band edges over many further k-points) on 16 vCPUs.", "Together these used 19 vCPU-minutes."]}}